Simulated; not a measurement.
{"formula": "MnGaIrO6", "space_group": "C2/c", "property": "magnetic ground state among collinear orders", "method": {"name": "r²SCAN+U (U = 1.7 eV on Mn)", "program": "dft", "known_error": "On oxides and halides with a U in our tests, it told rightly whether a magnet has a net moment or is an antiferromagnet in 158 of 184, missed measured ordered moments by 0.3 μB on average, and gave an order to 10 of 11 that really have none. Its competing phases and elements may have used any of our builds. Put on one zero, their energies agreed within 0.13 meV per atom in nine of ten, but about one magnetic run in fifty ended in another state."}, "notes": ["The moments are spins alone, and a site's is that within a sphere whose radius is about 0.4 of its atom's shortest bond. That holds only a third to three quarters of a 4d or 5d ion's spin.", "A label such as O2 counts that element's sites, in the structure's order.", "The values with spin–orbit coupling rest on a further run, with no atom moved and the spins started along c. All the others leave it out.", "The ground state's band edges weren't searched for again with spin–orbit coupling, so its gap with that may be too wide. The ground state's two gaps alone don't show whether spin–orbit coupling has inverted the bands.", "The magnetic orders were compared without spin–orbit coupling, which is strong on Ir, and can change which is lowest.", "With a U, an order of the d orbitals can distort a crystal far more than it really does."], "caution": "Some of these results are doubtful; see the notes after them.", "structure": {"cell": {"a": 5.106, "b": 8.469, "c": 8.593, "beta": 93.52}, "sites": [["Mn", "4a", 0, 0, 0], ["Ga", "4e", 0, 0.3276, 0.25], ["Ir", "4e", 0, 0.6636, 0.25], ["O", "8f", 0.1385, 0.497, 0.6272], ["O", "8f", 0.1604, 0.1696, 0.6306], ["O", "8f", 0.1647, 0.1673, 0.1265]], "relaxed_in": "r²SCAN+U (U = 1.7 eV on Mn)", "starting_structure": "a calculated one from the Alexandria database"}, "values": {"magnetic_order": "antiferromagnetic", "kind_of_order_is_decided_in_this_method": true, "net_moment_μB_per_formula_unit": 0.0, "site_moments_μB": {"Mn": [3.33, -3.33], "Ir": [0.86, -0.86], "O2": [0.06, -0.06], "O3": [0.11, -0.11], "O1": [0.27, -0.27]}, "with_spin_orbit": {"sizes_of_spin_moments_μB": {"Mn": 3.32, "Ir": 0.79, "O": {"from": 0.05, "to": 0.26}}}, "without_it_on_the_same_k_points": {"sizes_of_spin_moments_μB": {"Mn": 3.33, "Ir": 0.87, "O": {"from": 0.06, "to": 0.28}}}, "list_of_orders": [{"order": "parallel spins on Mn with Ir opposed", "energy_meV_per_magnetic_atom": 0}, {"order": "the ground state's order (spins opposed in none of the Mn–Mn pairs at 4.22 Å and 2/3 at 4.94 Å)", "energy_meV_per_magnetic_atom": 29}, {"order": "spins opposed in none of the Mn–Mn pairs at 4.22 Å and 1/3 at 4.94 Å (0.7 μB on Ir)", "energy_meV_per_magnetic_atom": 34}, {"order": "spins opposed in all of the Mn–Mn pairs at 4.22 Å and none at 4.94 Å", "energy_meV_per_magnetic_atom": 35}]}, "ground_state": {"method": "r²SCAN+U", "program": "dft", "energy_above_hull_meV_per_atom": 135}, "notes_on_the_results": {"notes": ["By their coarse meshes of k-points, the list's energies can be several meV off.", "The crystal's relaxation began in space group P-31c with 18 atoms in the primitive cell, and didn't keep that symmetry.", "Spins are opposed in all of the Ir–Mn pairs at 3.52 Å and in none at 3.57 Å. The spins form alternating (100) layers, 2.5 Å apart.", "This is the lowest state found from 14 collinear starts. The list's distances and energies, per Mn or Ir atom, are from rougher runs with fewer k-points, on the structure relaxed from parallel spins. With the two compared states relaxed and with the full k-points, this state lies 7.3 meV per Mn or Ir atom below the state whose large Mn spins are parallel. The list leaves out further states, from +51 up.", "This order ends lower than in the list, after a relaxation that strains the crystal by up to 5.6% and shifts atoms by up to 0.13 Å.", "The electrons with a U may settle in several states, and this is the lowest that a search found in this cell. The orbitals with a U have less symmetry than the starting structure, and the atoms were free to follow.", "The crystal has moments on Ir, which has no U, and in our tests on such compounds so narrow a gap in r²SCAN+U was typically a seventh of HSE06's."]}}